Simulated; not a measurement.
{"formula": "HfTi3As4", "space_group": "P3m1", "property": "optical response and colour of a metal", "method": {"name": "r²SCAN", "program": "dft", "known_error": "In our tests on 21 metals, its reflectance near 633 nm missed the measured one by 4 percentage points in the median, but by 19 to 28 in copper, TiN and AuAl₂, and in an earlier test by 38 in VN."}, "notes": ["The spectrum is that of independent particles, without local fields or spin–orbit coupling. The free electrons' damping isn't calculated, but taken as 0.1 eV. The transitions between bands are smeared by 0.1 eV, and their lifetimes, which would smooth peaks and dips, are left out.", "A reflectance is a flat surface's at normal incidence, and the colour is that of its mirror reflection in daylight. They and ε are means over polarisations. The film is free-standing and has that mean ε, and the sunlight is AM1.5G. The sphere is far smaller than the wavelength, and a value for a range is a mean over photon energy. The dip is the lowest clear local minimum from 390 to 750 nm, and its place is only rough.", "The lowest plasmon is taken as the first energy at which ε₁ rises through zero with an ε₂ under 2, or under 5 if that zero is sharp. The strongest peak of energy loss can lie far higher. Over 8 eV ε₁ often grazes zero, so the plasmon can be many eV wide, and another zero could have counted. Its energy hasn't been tested against measurement."], "values": {"unscreened_plasma_energy_of_free_electrons_eV": 2.54, "least_unscreened_plasma_energy_over_polarisations_eV": 1.93, "polarisation_of_plasmon_and_onset": "across c", "lowest_plasmon_eV": 19.34, "interband_onset_eV": null, "reflectance_percent": {"450 nm": 42, "550 nm": 45, "633 nm": 48, "650 nm": 48}, "permittivity_at_633_nm": {"ε1": 2.1, "ε2": 16}, "dip_in_reflectance": {"wavelength_nm": 460, "reflectance_percent": 42}, "interband_ε2": {"0.5 eV": 51, "0.75 eV": 44, "1 eV": 36, "1.25 eV": 33, "1.5 eV": 23, "2 eV": 16, "3 eV": 13, "5 eV": 9.1}, "colour_CIELAB": {"L*": 73, "a*": 1, "b*": 4, "C*": 4}, "sunlight_absorbed_by_an_opaque_piece_percent": 47, "daylight_through_a_10_nm_film_percent": 31, "width_of_hyperbolic_range_eV": 0.0, "absorption_of_a_small_sphere_in_water_um2_per_um3": {"400 to 700 nm": 15, "700 to 1350 nm": 5.7}, "mean_interband_ε2_from_800_to_2500_nm": 37}, "structure": {"cell": {"a": 3.685, "c": 12.187}, "sites": [["Hf", "1a", 0, 0, 0], ["Ti", "1a", 0, 0, 0.2703], ["Ti", "1b", "1/3", "2/3", 0.4983], ["Ti", "1b", "1/3", "2/3", 0.7582], ["As", "1a", 0, 0, 0.6281], ["As", "1b", "1/3", "2/3", 0.14], ["As", "1c", "2/3", "1/3", 0.3843], ["As", "1c", "2/3", "1/3", 0.8712]], "relaxed_in": "r²SCAN", "starting_structure": "a calculated one from the Open Quantum Materials Database"}, "ground_state": {"method": "r²SCAN", "program": "dft", "energy_above_hull_meV_per_atom": 2, "magnetic_order": "none"}, "notes_on_the_results": {"notes": ["The free electrons' plasma energy is 2.54 eV (2.8 across c and 1.9 along c). The plasmon is given for light polarised across c, where the crystal conducts best. That polarisation's ε₁ first rises through zero at 0.55 eV, but with an ε₂ of 49 that is too damped to count as a plasmon. The lowest zero that is sharp, or has little loss, is the plasmon at 19.34 eV.", "For light polarised across c, the ε₂ of the transitions between bands is already over 1 at 0.3 eV, the lowest energy that is looked at, so no onset is given. A clear window, in which it stays under 1 just above the plasmon, is looked for only where the plasmon lies under 5 eV.", "At 633 nm, by axis, ε is 3.8 + 14i across c and −1.5 + 19i along c. Depending on the polarisation, it reflects 44% across c and 54% along c, a contrast of 10 points.", "The absorption of a small sphere of it in water has no strong, clear peak between 0.5 and 5 eV, but rises to 55 μm² per μm³ by 5 eV. The sphere's plasmon needs ε₁ near −3.5 and a small ε₂.", "From 1.19 eV to 2.59 eV, ε₁ is negative for one polarisation and positive for another, and that is the widest of several such stretches. But to count as hyperbolic it has to be larger in size than ε₂ in both, and no such range is 0.05 eV wide. Within that stretch it comes nearest at 1.80 eV, where ε is 2.3 + 15i across c and −3.0 + 19i along c."]}, "run_times": {"this_property": ["r²SCAN single point with independent-particle optics (8 atoms, 576 k-points, 126 bands, k·p interpolation between the k-points): 1.7 min on 4 vCPUs (AMD EPYC)."]}}